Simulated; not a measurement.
{"kind": "the pinning of a ferroelectric domain wall by a point defect", "material": "AlN", "phase": "wurtzite (P6₃mc), whose non-polar parent has flat hexagonal layers. That phase is assumed, and needn't be the stable one, nor switch in practice", "condition": "on its own relaxed lattice", "wall": "180° wall on (10-10), the zigzag inversion boundary IDB*", "defect": "Sc in place of Al paired with Sc in place of Al, neutral", "site": "at (0.333, 0.667, 0) and (−0.667, −0.333, 0) of the non-polar parent's cell", "method": "Plane-wave PAW DFT at 0 K, with no applied field and no zero-point energy, in our DFT code, whose builds are named with the runs below. The main method is r²SCAN+rVV10, on whose forces the structures were relaxed. The periodic cell has 216 sites and two walls, and is 24 Å long. Its vectors are held at the clean cell's, midway through a step. The defect repeats every 9.3 Å along the wall, one to 93 Å², and every energy is for that area. One wall was put at 4 places, 2.7 Å apart. At each, the defect began on its own site, wherever the switching had carried that, and its diffusion wasn't searched. Deep in a domain the defect lies 7.6 Å or more from either wall. Each time DFT relaxed it, the learned potential PET-MAD then relaxed 11 shaken copies, and DFT tried the lowest other forms that it found, and those from the wall's other places, if any. A wall's stated distance leaves out any slide or lean of under a fifth of a step. At its lowest place, the host's moves and any empty site count from a clean cell whose wall lies only about there, which can shift them by 0.1 Å or more. A climbing elastic band joins each place to the next. It began on the clean wall's path, and on another too where PET-MAD found a lower one from other orders of the moving rows. The wall was held flat, so that all the rows of atoms in one plane reverse together, and PET-MAD proposed the band's steps. A wall that moves row by row meets lower barriers. The values in r²SCAN, PBEsol, LDA and HSE06 are single points on the main method's structures, stretched to each one's own lattice, which tend to agree better than separate relaxations would. Our DFT code's energies are on a shifted 2×2×1 k-mesh, at a cutoff of 540 eV (510 in HSE06). Its search for lower electronic states was on for each of those points, which were closed shells, without spin.", "numerical_checks": "For 55 cases in AlN, GaN and ZnO, a cell of 1.5 or 2 times the area, with longer columns, changed 54 bindings by 0.012 eV on average (7% of their mean size, and 0.15 eV at most, though some under 0.04 eV rose by half or more), and one by 0.22 eV, or 46% (GaN's N vacancy with a charge of +3, which took another form in the wider cell). But the barrier through the defect, less the clean wall's, fell in 46 of the 47 that have one, on average by about 100% of its mean size, and in nine enough to change its sign. For three defects in PbTiO₃, at 2.25 times the area, those two changes were 27% and 87%. For six at HfO₂'s Pbca wall, at twice the area, they were 7% and 104%, and for a charged vacancy the second changed sign. At another of HfO₂'s (010) walls three bindings fell by 8 to 38%, most for a charged vacancy that had held the wall partway through a step. So barriers, and such bindings, hold only for the cell that is named. Other walls of fluorites, and the niobates, hadn't been compared so. In 16 cases VASP's bindings on the same structures differed by 4% on average. Three times as many shaken copies changed none of 15 defects in AlN, HfO₂ and PbTiO₃ by over 1 meV, but shakes can miss a lower form altogether. Only fluorites can have had such starts, and the method says if they did. ", "series": ["The 180° wall on (10-10), the zigzag inversion boundary IDB*, in AlN, on its own relaxed lattice, with a defect at (0.333, 0.667, 0) and (−0.667, −0.333, 0) of the non-polar parent's cell, in a supercell of 216 sites, changing the defect", "The 180° wall on (10-10), the zigzag inversion boundary IDB*, in AlN, with Sc in place of Al paired with Sc in place of Al, neutral, at (0.333, 0.667, 0) and (−0.667, −0.333, 0) of the non-polar parent's cell, changing the cell's width"], "lab_check": "No measured barrier or binding energy was found, nor any directly measured wall energy, so those are unchecked. The main method met five of six marks on walls' structure and gap, which were set beforehand. At GaN's (10-10) wall one domain's Ga layers lie 7.5 pm along c from the other's N layers, against a measured 8 ± 1 (7% less), and the wall expands by 4.7 pm, against 0 ± 4, which is the miss (1.7% of the planes' spacing; Labat et al., doi:10.1021/acsnano.5b03857). That plane is lower than (11-20), as is seen. The gap there is unchanged within 0.4%, where luminescence suggests a fall of 0.55% (arXiv:1607.04036). That met its mark only barely, so small changes of a gap shouldn't be trusted. In GaN with 31% Sc, the steps between facing columns are 2% larger for the metals, and 15% smaller for N, than those imaged in a film that its authors modelled at that share (arXiv:2312.08645).", "frame": "The wall lies in the xy plane, with the domain A above it and B below, and a step moves it upwards, so that B grows. From the non-polar parent, A's cations are shifted against its anions towards +x, and B's towards −x, and at a 90° wall both towards +z as well. A row is a line of atoms along x.", "meanings": "The binding energy is how far the lowest of the wall's places lies below the defect deep in the domain that it prefers. It's about zero or negative for a defect that repels the wall. The highest climb is the largest rise from any place to a later one as the wall passes, where steps beyond those calculated are taken to have the clean barrier.", "binding_energy_eV": {"r²SCAN+rVV10": 0.062, "r²SCAN": 0.057, "PBEsol": 0.073, "LDA": 0.079, "HSE06": 0.065}, "energy_deep_in_B_less_that_deep_in_A_eV": {"r²SCAN+rVV10": 0.0, "r²SCAN": 0.0, "PBEsol": 0.0, "LDA": 0.0, "HSE06": 0.0}, "clean_wall's_barrier_eV": {"r²SCAN+rVV10": 3.109, "r²SCAN": 3.11, "PBEsol": 2.868, "LDA": 2.976, "HSE06": 3.071}, "highest_climb_to_pass_the_defect_upwards_and_downwards_eV": {"r²SCAN+rVV10": [3.261, 3.198], "r²SCAN": [3.266, 3.209], "PBEsol": [2.97, 2.947], "LDA": [3.079, 3.063], "HSE06": [3.208, 3.142]}, "agreement": "The methods agree on the sign of the defect's binding energy to the wall, and span 28% of the largest value. The methods agree on the sign of the highest climb to pass the defect, in the harder direction, less the clean wall's barrier, and span 35% of the largest value.", "as_the_wall_passes": {"states": ["defect deep in A", "wall 4.9 Å below the pair's middle", "top of band 1", "wall 2.2 Å below the pair's middle", "top of band 2", "wall 0.4 Å above the pair's middle", "top of band 3", "wall 3.1 Å above the pair's middle", "defect deep in B"], "energies_eV": {"r²SCAN+rVV10": [0.0, -0.015, 3.119, -0.062, 3.198, 0.019, 3.184, 0.05, 0.0], "r²SCAN": [0.0, -0.015, 3.117, -0.057, 3.209, 0.024, 3.194, 0.05, 0.0], "PBEsol": [0.0, -0.011, 2.873, -0.073, 2.894, -0.012, 2.897, 0.033, 0.0], "LDA": [0.0, -0.011, 2.985, -0.079, 3.0, -0.013, 3.001, 0.036, 0.0], "HSE06": [0.0, -0.012, 3.066, -0.065, 3.143, 0.007, 3.14, 0.041, 0.0]}}, "in_r²SCAN+rVV10": {"clean_wall_energy_mJ_per_m2": 257, "single_domain": {"lattice_Å": {"a": 3.104, "c": 4.973}, "change_of_polarisation_as_the_wall_passes_by_Berry_phases_µC_per_cm2": 269.7}, "deep_in_A": {"Sc in place of Al": {"distances_to_the_nearest_counter_ions_Å": [2.02, 2.02, 2.04, 2.08, 2.98], "Bader_charge": 1.87}, "the second Sc in place of Al": {"distances_to_the_nearest_counter_ions_Å": [2.01, 2.03, 2.04, 2.08, 2.98], "Bader_charge": 1.87}, "from_the_first_part_to_the_second_Å": [0.0, 1.59, -2.78], "furthest_move_of_a_host_atom": "N, by 0.21 Å"}, "deep_in_B": {"Sc in place of Al": {"distances_to_the_nearest_counter_ions_Å": [2.02, 2.02, 2.04, 2.08, 2.98], "Bader_charge": 1.87}, "the second Sc in place of Al": {"distances_to_the_nearest_counter_ions_Å": [2.01, 2.03, 2.04, 2.08, 2.98], "Bader_charge": 1.87}, "from_the_first_part_to_the_second_Å": [0.0, 1.59, -2.78], "furthest_move_of_a_host_atom": "N, by 0.21 Å"}, "at_the_lowest_of_the_wall's_places": {"Sc in place of Al": {"distances_to_the_nearest_counter_ions_Å": [2.02, 2.02, 2.04, 2.07, 3.0], "Bader_charge": 1.87}, "the second Sc in place of Al": {"distances_to_the_nearest_counter_ions_Å": [2.0, 2.02, 2.03, 2.13, 2.82], "Bader_charge": 1.87}, "from_the_first_part_to_the_second_Å": [-0.12, 1.59, -2.77], "furthest_move_of_a_host_atom": "N, by 0.22 Å"}}, "from_the_last_filled_level_to_the_first_empty_one_on_the_k-mesh_deep_in_A_deep_in_B_and_at_the_lowest_place_eV": {"r²SCAN+rVV10": [4.9, 4.9, 4.79], "HSE06": [5.8, 5.79, 5.72], "with_the_walls_and_no_defect": {"r²SCAN+rVV10": 5.5, "HSE06": 6.26}}, "structure_in_r²SCAN+rVV10": {"about": "The atoms within 3.9 Å of the first-named part of the defect at the lowest of the wall's places, in Å from it.", "atoms": ["Sc 0.000 0.000 0.000", "N -0.648 -0.129 -1.904", "N -0.599 -1.670 0.970", "N -0.597 1.702 0.952", "N 2.072 0.016 -0.047", "N -3.001 0.016 -0.013", "Al -2.471 -1.569 0.894", "Al -2.473 1.602 0.892", "Al -2.495 -0.028 -1.843", "Al 0.041 -3.112 -0.014", "Al 2.564 -1.547 0.867", "Al 0.044 -1.565 2.709", "Al 2.560 1.579 0.868", "Al 0.041 1.598 2.700", "Al 0.047 -1.584 -2.746", "Al 0.049 3.177 0.019", "Al 2.577 0.019 -1.866", "Sc -0.123 1.592 -2.772", "N -0.540 0.018 3.562", "N -0.543 -3.085 -1.825", "N 1.946 -1.538 2.658", "N 1.942 -3.085 -0.036", "N 1.943 1.572 2.657", "N 1.951 3.121 -0.038", "N 1.973 -1.538 -2.722", "N -0.600 3.268 -1.725", "N 2.007 1.565 -2.751"]}, "run_times": ["r²SCAN+rVV10 relaxation of the unit cell in our DFT code, with starts or steps proposed by the learned potential PET-MAD, and its Berry phases (4 atoms): 26 s on 8 vCPUs (AMD EPYC).", "r²SCAN+rVV10 relaxations and elastic bands of a clean wall in our DFT code, with starts or steps proposed by the learned potential PET-MAD (36 atoms): 259 s on 8 vCPUs (AMD EPYC).", "r²SCAN+rVV10 single points in our DFT code, with a search for lower electronic states, 3 runs (36 to 216 atoms): 39 to 1,309 s each on 8 vCPUs (AMD EPYC).", "r²SCAN+rVV10 relaxations and elastic bands of the clean wall in the defect's cell, in our DFT code, with starts or steps proposed by the learned potential PET-MAD (216 atoms): 1,138 s on 16 vCPUs (AMD EPYC).", "r²SCAN+rVV10 relaxations of the defect with the wall at one place, in our DFT code, with starts or steps proposed by the learned potential PET-MAD, 6 runs (216 atoms): 130 to 151 s each on 8 vCPUs (AMD EPYC).", "r²SCAN+rVV10 relaxations in our DFT code, where the defect's forms at the wall's places differed, from each other's: 4 s on 8 vCPUs (AMD EPYC).", "r²SCAN+rVV10 elastic bands of one step of the wall, in our DFT code, with starts or steps proposed by the learned potential PET-MAD, 3 runs (216 atoms): 1,013 to 1,098 s each on 8 vCPUs (AMD EPYC).", "r²SCAN relaxation of the unit cell in our DFT code, with starts or steps proposed by the learned potential PET-MAD, and its Berry phases (4 atoms): 22 s on 8 vCPUs (AMD EPYC).", "r²SCAN single points in our DFT code, with a search for lower electronic states, 2 runs (216 atoms): 166 to 922 s each on 8 vCPUs (AMD EPYC).", "PBEsol relaxation of the unit cell in our DFT code, with starts or steps proposed by the learned potential PET-MAD, and its Berry phases (4 atoms): 20 s on 8 vCPUs (AMD EPYC).", "PBEsol single points in our DFT code, with a search for lower electronic states, 2 runs (216 atoms): 149 to 217 s each on 8 vCPUs (AMD EPYC).", "LDA relaxation of the unit cell in our DFT code, with starts or steps proposed by the learned potential PET-MAD, and its Berry phases (4 atoms): 17 s on 8 vCPUs (AMD EPYC).", "LDA single points in our DFT code, with a search for lower electronic states, 2 runs (216 atoms): 111 to 208 s each on 8 vCPUs (AMD EPYC).", "HSE06 relaxation of the unit cell in our DFT code, with starts or steps proposed by the learned potential PET-MAD (4 atoms): 19 s on 8 vCPUs (AMD EPYC).", "HSE06 single points in our DFT code, with a search for lower electronic states, 2 runs (216 atoms): 57 to 108 s each on one H200."]}